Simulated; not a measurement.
{"formula": "Rh", "space_group": "P6_3/mmc", "property": "orbital make-up of the electronic states", "method": {"name": "r²SCAN, with Löwdin's projections of the states", "program": "our DFT code", "known_error": "In our tests on 61 crystals, our DFT code and VASP agreed within 0.05 eV on a centre and 1 point on a share nine times in ten, but another choice of orbitals often changes a share by 10 to 60% of itself, and typically moves a centre by 0.1 eV, or by 0.3 for an early metal's d and 0.7 for a metal's p."}, "notes": ["Our DFT code projects the states on free atoms' orbitals, made orthogonal by Löwdin's method, and our own script averages over energy, so counts and shares are approximate.", "A shell's centre is the mean energy of the middle 80% of its filled states, over all its element's atoms, and its marks are the means around their 10% and 90% points. Its count includes its share of the bonds, so a formally empty shell has one too.", "Energies are from the Fermi level, and states are counted down to −12 eV. A shell may have gaps between its marks, so its centre is a mean and needn't be a level. Weight in a distant band can pull a mark far out, and the centre too.", "Densities of states are of both spins, and are converged to about 5%, except beside narrow peaks and in dips. Those at the Fermi level are averaged over about 0.1 eV, so beside a steep edge they take in its tail.", "The rest of the states lies in shells that aren't named, such as most elements' outer s, or in no orbital, as between the atoms. Most metals' empty p shells aren't projected on, so their neighbours' counts and shares take in part of that weight."], "caution": "The crystal's structure or ground state is in some doubt; see the notes after the results.", "values": {"filled_shells": {"Rh 4d": {"electrons_per_atom": 8.1, "centre_eV": -3.17, "lower_mark_eV": -5.6, "upper_mark_eV": -0.7}}, "states_at_the_fermi_level_per_eV_per_atom": 1.33, "mean_states_per_eV_per_atom_in_ranges_from_the_fermi_level": {"−1.5 to 0 eV": 1.23, "−0.3 to 0 eV": 1.28, "0 to 0.3 eV": 1.55, "0 to 1.5 eV": 1.07}, "shares_at_the_fermi_level_percent": {"Rh 4d": 96, "the rest": 4}, "states_at_the_fermi_level_per_eV_per_atom_of_its_element": {"Rh 4d": 1.28}}, "structure": {"cell": {"a": 2.689, "c": 8.776}, "sites": [["Rh", "2a", 0, 0, 0], ["Rh", "2c", "1/3", "2/3", 0.25]], "relaxed_in": "r²SCAN", "starting_structure": "a calculated one from the Alexandria database"}, "ground_state": {"method": "r²SCAN", "program": "our DFT code", "energy_above_hull_meV_per_atom": 22, "magnetic_order": "none"}, "notes_on_the_results": {"notes": ["Within 1.5 eV of the Fermi level the density of states, per eV and atom and averaged over about 0.1 eV, is highest (1.91) at +0.55 eV. Within 1.5 eV of the Fermi level it is lowest (0.22) at +1.35 eV.", "The remaining notes are on the crystal's structure and ground state.", "Another structure of this formula, a measured one (COD 9008482) in space group Fm-3m, lies 22 meV per atom below the crystal."]}, "run_times": {"this_property": ["Our DFT code, r²SCAN single point with density of states (4 atoms, 900 k-points, 6,272-point k-mesh for the density of states): 16 s on 4 vCPUs (AMD EPYC)."]}}